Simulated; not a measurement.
{"formula": "InGaAs2", "space_group": "I-42d", "property": "surface energy and band edges", "of": {"face": "(1 0 1)", "termination": "half a plane of As, with Ga at 0.66 Å beneath it as cut"}, "method": {"name": "r²SCAN+rVV10 on a slab, with HSE06 for the band edges that are marked so", "program": "dft", "known_error": "In our tests on ten faces, ionisation energies were on average 0.4 eV off in HSE06 and 0.8 in r²SCAN, and up to 1.1 and 1.7 too low (MgO), and seven faces' affinities 0.3 and 0.4 eV off on average, and up to 0.9 and 1.2; the surface energy is untested."}, "notes": ["The cut leaves half of one plane on each side, and a face that ends in a whole plane can have very different values.", "The cut breaks 7.8 Ga–As (2.45 Å) and 2.6 In–As (2.63 Å) bonds per nm², for the two new faces together.", "The slab is bare and stoichiometric. A learned potential (PET-OMat) chose its cut and starting positions, from which r²SCAN+rVV10 relaxed it, with its middle held. A reconstruction may have been missed."], "caution": "Some of these results are doubtful; see the notes after them.", "structure": {"cell": {"a": 5.875, "c": 11.654}, "sites": [["In", "4a", 0, 0, 0], ["Ga", "4b", 0, 0, 0.5], ["As", "8d", 0.2757, 0.25, 0.125]], "relaxed_in": "r²SCAN+rVV10", "starting_structure": "a calculated one from the Alexandria database", "slab": {"atoms": 64, "thickness_A": 21.0, "surface_cell": {"a": 5.88, "b": 13.05, "gamma": 90.0}}}, "values": {"surface_energy_J_per_m2": 1.05, "ionisation_energy_eV": 4.79, "electron_affinity_eV": 4.28, "ionisation_energy_hse06_eV": 4.9, "electron_affinity_hse06_eV": 4.03, "gap_at_face_eV": 0.51, "tensile_surface_stress_averaged_over_directions_N_per_m": 1.1, "outer_atoms_move_out_from_slab_middle_A": {"As": -0.18}}, "ground_state": {"method": "r²SCAN+rVV10", "program": "dft", "energy_above_hull_meV_per_atom": 8, "magnetic_order": "none"}, "notes_on_the_results": {"notes": ["Relaxing forms new As–As bonds of 2.53 Å.", "It moves Ga atoms by up to 1.4 Å, so the values are of a face that has rearranged, and may no longer end as it was cut.", "Another cut of this face gives 0.97 J/m².", "The remaining notes are on the crystal's structure and ground state.", "Only estimates put some other structures of this formula higher, so one may still be lower. They rest partly on a stored DFT result in the DFT code's r²SCAN, shifted by a fit to the scale of the DFT code's r²SCAN+rVV10, and partly on a structure that a learned potential relaxed, and DFT didn't.", "At its size, the gap in r²SCAN+rVV10 is typically 20 to 40% too narrow, by our tests, and can be under half the real one."]}, "run_times": {"this_property": ["The learned potential PET-OMat, first guess at the structure, which DFT may not use (8 atoms): 7 s on 4 vCPUs (Intel Xeon).", "The learned potential PET-OMat, screening and relaxations of candidate slabs, 4 runs (at most 128 atoms): from 42 s (1 face) to 5.4 min (13 faces) on 16 vCPUs, summing to 8.1 min.", "r²SCAN+rVV10 relaxation in a fixed cell, 8 runs (cell with vacuum): from 31 s (24 atoms, 16 k-points, 4 steps) to 2.5 min (48 atoms, 8 k-points, 13 steps) on 16 vCPUs (AMD EPYC), summing to 14 min.", "r²SCAN+rVV10 single point, 12 runs: from 15 s (16 atoms, 90 k-points) to 1.8 min (64 atoms, 15 k-points, cell with vacuum) on 16 vCPUs (AMD EPYC), summing to 10 min.", "r²SCAN+rVV10 single point, 3 runs: from 18 s (8 atoms, 144 k-points) to 48 s (16 atoms, 105 k-points) on 4 vCPUs (AMD EPYC), summing to 1.8 min.", "r²SCAN+rVV10 single point with band energies, 4 runs (cell with vacuum): from 2.0 min (40 atoms, 16 k-points, bands at 20 k-points) to 5.7 min (64 atoms, 15 k-points, bands at 18 k-points) on 16 vCPUs (AMD EPYC), summing to 13 min.", "r²SCAN+rVV10 single point with band energies, 2 runs (8 atoms, bands at 1 k-point): 7 s (5×5×5 k-mesh) and 9 s (75 k-points) on 4 vCPUs (AMD EPYC).", "HSE06 single point (8 atoms, 75 k-points): 14 s on 16 vCPUs (AMD EPYC).", "HSE06 single point, 2 runs (cell with vacuum): 6.2 min (24 atoms, 9 k-points) and 69 min (48 atoms, 6 k-points) on 16 vCPUs (AMD EPYC).", "HSE06 single point, 2 runs (48 atoms, 6 k-points, cell with vacuum): 41 to 44 min each on 32 vCPUs (AMD EPYC).", "Together these used 78 vCPU-hours.", "These runs were for 4 cuts of its faces together."]}}